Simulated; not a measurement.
{"formula": "ErVO4", "space_group": "I4_1/amd", "property": "the elastic constants, and the bulk, shear and Young's moduli", "method": {"name": "small strains, starting from the crystal as relaxed in BEEF-vdW", "program": "VASP 6.6.1", "run_in": "BEEF-vdW", "as_run": ["VASP strained the relaxed crystal, in BEEF-vdW."], "in_general": "The cell is strained slightly along each independent direction, its atoms are relaxed, and the elastic constants are read from the stresses, in the ground state's own method and magnetic order. The moduli are Hill's means for a dense polycrystal at 0 K. They say how a perfect crystal gives at first, and nothing of when it yields or breaks. Our DFT code, VASP or ABINIT gives the forces and stresses, and our own scripts fit the constants to them. Outside our DFT code they also relax the atoms, and they correct VASP's stress for its cutoff.", "caveats": ["Our PAW files hold the 4f electrons of Er in the core, as those of a trivalent ion, so its 4f moments and levels are left out unless a method treats that shell by name."]}, "notes": ["VASP strained the relaxed crystal, in BEEF-vdW."], "structure": {"origin_choice": 2, "cell": {"a": 7.159, "c": 6.307}, "sites": [["Er", "4a", 0, 0.75, 0.125], ["V", "4b", 0, 0.25, 0.375], ["O", "16h", 0, 0.0652, 0.2005]], "relaxed_in": "BEEF-vdW", "starting_structure": "a measured one from the Crystallography Open Database"}, "values": {"bulk_modulus_in_GPa": 129, "shear_modulus_in_GPa": 52, "Young's_modulus_in_GPa": 137}, "notes_on_the_results": {"notes": ["Elastic constants in GPa (atoms relaxed under strains of about 1%, x along a and y in the plane of a and b): C₁₁ = 231, C₁₂ = 44.6, C₁₃ = 83.1, C₃₃ = 296, C₄₄ = 45.5, C₆₆ = 22.0.", "A polycrystal, by Hill's mean: bulk modulus 129 GPa, shear modulus 52.0 GPa, Young's modulus 137 GPa, Poisson's ratio 0.32."]}, "run_times": {"this_calculation": ["The learned potential PET-OMat, finite-difference Hessian to precondition DFT's relaxation, 4 runs (12 atoms): 10 s each on 4 vCPUs (AMD EPYC), summing to 40 s.", "VASP, BEEF-vdW relaxation in a fixed cell for the elastic constants, 4 runs (12 atoms, 5×5×5 k-mesh): from 3.2 min (3 steps) to 6.5 min (4 steps) on 16 vCPUs, summing to 17 min.", "Together these used 4.5 vCPU-hours."]}}